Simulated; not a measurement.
{"formula": "TeSeI2", "space_group": "Cm", "property": "refractive index and optical absorption", "method": {"name": "r²SCAN+rVV10 by independent particles, moved to HSE06's gap, without excitons, local fields, phonons or spin–orbit coupling", "program": "dft", "known_error": "In our tests on 54 crystals with direct gaps over 1.2 eV, it missed the refractive index measured below the gap by 3% on average, while Abbe numbers were about a quarter too high, and absorption near the edge was often only half the measured."}, "notes": ["Coordinates of k are in the reciprocal axes of the conventional cell.", "The remaining notes are on the crystal's structure and ground state.", "The ground state's two gaps alone don't show whether spin–orbit coupling has inverted the bands.", "With spin–orbit coupling a gap in r²SCAN+rVV10 is usually too narrow, unless the bands are inverted, so it needn't be nearer the real one than the gap without."], "caution": "Some of these results are doubtful; see the notes after them.", "structure": {"cell": {"a": 12.516, "b": 3.999, "c": 6.455, "beta": 112.59}, "sites": [["Te", "2a", 0, 0, 0], ["Se", "2a", 0.4207, 0, 0.7112], ["I", "2a", 0.6359, 0, 0.4054], ["I", "2a", 0.8216, 0, 0.1676]], "relaxed_in": "r²SCAN+rVV10", "starting_structure": "a calculated one from the Alexandria database"}, "values": {"refractive_index_at_long_wavelengths": 3.41, "electronic_permittivity": 11.6, "refractive_index_at_589_nm": 4.45, "refractive_index_at_589_nm_by_polarisation": {"at 55° from a": 3.4, "along b": 4.35, "at 33° from c": 5.4}, "birefringence_at_long_wavelengths": 0.553, "birefringence_at_589_nm": 1.996, "abbe_number": null, "onset_of_direct_absorption_at_1_per_μm_eV": 1.13, "onset_above_band_gap_eV": 0.38, "onset_of_direct_absorption_at_10_per_μm_eV": 1.83, "direct_absorption_at_589_nm_per_μm": 33, "efficiency_of_an_ideal_solar_cell_0.5_μm_thick_by_direct_absorption_percent": 18.3}, "ground_state": {"method": "r²SCAN+rVV10", "program": "dft", "energy_above_hull_meV_per_atom": 72, "magnetic_order": "none"}, "notes_on_the_results": {"notes": ["Every transition is moved up by 0.32 eV, which makes the least direct gap 1.09 eV, as in HSE06. The band gap in HSE06 is 0.75 eV, and without phonons nothing is absorbed between the two.", "The transition across r²SCAN+rVV10's least direct gap, at a point near k = (0.35, 0, 0.16), is weak: its Kane energy 2|p|²/m is 0.19 eV, as a mean over polarisations. The first transition at that point whose mean Kane energy is 1 eV or more lies 0.73 eV higher.", "The polarisations' onsets lie close together: their spread, from where one reaches 1 per μm to where all do, is 0.06 eV.", "Up to 8 eV, the mean ε₂, smoothed by 0.1 eV, has peaks of 17 at 2.5 eV and 15 at 3.3 eV.", "Light of 589 nm lies above the direct gap, so the index there is the real part of a complex one, which we haven't tested and which can change fast with the wavelength. The mean index doesn't rise from 656 nm to 486, where it is 4.75 and 3.57, so it has no Abbe number.", "Sunlight (AM1.5G) offers 57.5 mA/cm² above the band gap of 0.75 eV, of which a film 500 nm thick on a mirror, with no reflection at its front, absorbs 42.6 by direct transitions. With only the radiative loss of a perfect absorber with that gap, a film's efficiency would be 18.3%. With so indirect a gap a real film also absorbs with a phonon's help, as silicon does, and could be far more efficient.", "Local fields would lower the index and the absorption most for light polarised perpendicular to its chains. If p, d or f levels of Te and I form a band edge, spin–orbit coupling mixes them, which can brighten a weak or forbidden transition, though not one that parity forbids.", "Spin–orbit coupling, which is left out, narrows the least direct gap by 0.33 eV, and may move the onsets by as much. A solar cell's efficiency could be far from this one.", "The onsets share the error of HSE06's gap. In our tests on 27 semiconductors to which it gave under 1 eV, HSE06 missed the measured gap by 0.2 eV on average.", "The remaining notes are on the crystal's structure and ground state.", "The crystal's relaxation moved far from the starting structure.", "In r²SCAN+rVV10, a gap as narrow as this crystal's is often half the real one, or less."]}, "run_times": {"this_property": ["HSE06 single point with band energies (4 atoms, 135 k-points, bands at 4 k-points): 28 s on 16 vCPUs (Intel Xeon).", "r²SCAN+rVV10 single point with independent-particle optics (4 atoms, 225 k-points, 59 bands, k·p interpolation between the k-points): 30 s on 4 vCPUs (Intel Xeon).", "r²SCAN+rVV10 single point with independent-particle optics (4 atoms, 225 k-points, 1 k-point for the optics, 8 empty bands): 46 s on 4 vCPUs (Intel Xeon).", "Together these used 13 vCPU-minutes."]}}